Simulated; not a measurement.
{"formula": "Sr3SbBO3", "space_group": "P6_3/mmc", "property": "point defect", "of": {"defect": "B vacancy"}, "method": {"name": "HSE06 supercell at one k-point, with the atoms held where r²SCAN left them after a search in PBEsol, and corrected for its size", "program": "VASP 6.6.1, with our DFT code for the band gap and the permittivities, and pydefect 0.10.1 for the correction"}, "notes": ["Charges from +1 to −3 were calculated, in a supercell of 64 atoms whose images lie 10.7 Å apart. There, at one mean-value k-point, away from Γ, VASP relaxed 24 defect structures with PBEsol, and then, with r²SCAN, the best at each charge that the defect held. A relaxation stops, often at its first step in the second functional, once it is predicted to gain under 4 meV more in the first or 8 meV in the second, and that gain is counted. One that runs out of steps may have up to 50 meV left. The size correction (after Kumagai and Oba) uses a static permittivity of 10.4 to 11.3 by axis.", "The remaining notes are on the crystal's structure and ground state.", "The gap in r²SCAN is typically 20 to 30% too narrow, by our tests.", "With spin–orbit coupling a gap in r²SCAN is usually too narrow, so it needn't be nearer the real one than the gap without."], "caution": "Some of these results are doubtful; see the notes after them.", "structure": {"cell": {"a": 5.344, "c": 13.673}, "sites": [["Sr", "2b", 0, 0, 0.25], ["Sr", "4f", "1/3", "2/3", 0.6112], ["Sb", "2a", 0, 0, 0], ["B", "2c", "1/3", "2/3", 0.25], ["O", "6h", 0.4829, 0.9658, 0.25]], "relaxed_in": "r²SCAN", "starting_structure": "a calculated one, made by putting other elements into a structure from the Materials Project or the Crystallography Open Database and relaxing it with the learned potential PET-OMat"}, "values": {"stable_charges": null, "transition_levels": null}, "ground_state": {"method": "r²SCAN", "program": "our DFT code", "energy_above_hull_meV_per_atom": 0, "magnetic_order": "none"}, "notes_on_the_results": {"notes": ["VASP then ran HSE06 on five of the defect's structures and on the perfect cell, with the atoms held. Those are the states that were stable in r²SCAN or might become so, and the hybrid hasn't tested any other charge. The valence-band top is the perfect cell's highest level, moved by r²SCAN's step from its k-point to the true top, and the gap of 2.9 eV is HSE06's by our DFT code. These values leave out spin–orbit coupling, which narrows the ground state's gap by 0.15 eV.", "Its levels in HSE06 aren't settled, since not every run finished soundly.", "Counting from the valence-band top, the study from r²SCAN's energies, in the same gap, has (0/−1) at 0.07 eV; (−1/−2) at 0.84 eV; (−2/−3) at 1.26 eV.", "These further numbers aren't settled. By HSE06's own states, at +1, −1, −2 and −3, (+1/−1) lies 0.13 eV above the valence-band top, (−1/−2) lies 0.87 eV above the valence-band top and (−2/−3) lies 1.17 eV above the valence-band top. The energy of so spread a hole depends on the cell. At its one k-point, the perfect crystal's highest filled level lies 0.05 eV below the valence-band top, and the hole gains up to 0.10 eV by exchange with itself."], "on_the_method": {"known_error": "This sort of defect wasn't checked systematically, but donors' levels deeper than 0.1 eV were 0.3 eV from measured ones on average, and anion vacancies' 0.5 eV."}}, "run_times": {"this_property": ["Our DFT code, r²SCAN single point (16 atoms, 50 k-points): 6 s on 4 vCPUs (AMD EPYC 9R45).", "Our DFT code, HSE06 single point with band energies (16 atoms, 50 k-points, bands at 3 k-points): 56 s on 16 vCPUs (AMD EPYC).", "Our DFT code, r²SCAN single point with band energies (16 atoms, 108 k-points, bands at 4 k-points): 11 s on 4 vCPUs (Intel Xeon Platinum 8375C).", "Our DFT code, r²SCAN DFPT Γ-point phonons, permittivity and Born charges with their ground state (16 atoms, 50 k-points, further k-points of its own for the field's response): 5.2 min on 4 vCPUs (Intel Xeon Platinum 8175M).", "pydefect, finite-size charge corrections, 29 runs: 1 to 4 s each on 4 vCPUs, summing to 69 s.", "Its runs, timed or not, include those on the perfect crystal, and the semilocal search for the defect's structures."]}}